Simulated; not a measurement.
{"formula": "Mg6AgZn", "space_group": "I4/mmm", "property": "electric field gradients and quadrupole couplings", "method": {"name": "r²SCAN", "program": "dft", "known_error": "In our tests on 74 crystals, 83 quadrupole couplings of various elements lay typically 10% from the measured ones, and within 25% four times in five, though small ones can be far off."}, "notes": ["The gradients are for atoms at rest. Vzz is the tensor's principal value of largest size. A coupling is the size of eQVzz/h, for the isotope's tabulated quadrupole moment Q (Stone, IAEA, INDC(NDS)-0833, 2021). A site's number counts its element's sites in the structure's order."], "caution": "Some of these results are doubtful; see the notes after them.", "structure": {"cell": {"a": 4.686, "c": 14.643}, "sites": [["Mg", "4e", 0, 0, 0.2496], ["Mg", "8g", 0, 0.5, 0.1092], ["Ag", "2a", 0, 0, 0], ["Zn", "2b", 0, 0, 0.5]], "relaxed_in": "r²SCAN", "starting_structure": "a calculated one from the Alexandria database"}, "values": {"sites": {"Mg1": {"Vzz_1e21_V_per_m2": 0.2, "asymmetry": 0.0, "isotope": "25Mg", "quadrupole_coupling_size_MHz": 0.948, "highest_NQR_line_MHz": 0.284}, "Mg2": {"Vzz_1e21_V_per_m2": -0.27, "asymmetry": 0.81, "isotope": "25Mg", "quadrupole_coupling_size_MHz": 1.31, "highest_NQR_line_MHz": 0.359}, "Ag": {"Vzz_1e21_V_per_m2": null}, "Zn": {"Vzz_1e21_V_per_m2": 0.45, "asymmetry": 0.0, "Vzz_axis": "along c", "isotope": "67Zn", "quadrupole_coupling_size_MHz": 1.32, "highest_NQR_line_MHz": 0.397}}}, "ground_state": {"method": "r²SCAN", "program": "dft", "energy_above_hull_meV_per_atom": 42, "magnetic_order": "none"}, "notes_on_the_results": {"notes": ["In 10²¹ V/m², Vzz comes out as +0.51 (asymmetry 0.00) at Ag. That isn't given as a value, since it changes much with the k-points.", "At Zn, a coarser mesh of k-points changes the gradient by 7%.", "At Mg1 and Mg2, a coarser mesh of k-points may change the gradient by up to a quarter, or by 0.04 × 10²¹ V/m² where it is small.", "Where the asymmetry is near 1, Vzz's sign and axis say little."]}, "run_times": {"this_property": ["r²SCAN single point with electric field gradients (8 atoms, 2,700 k-points): 15 s on 16 vCPUs (AMD EPYC).", "r²SCAN single point with electric field gradients (8 atoms, 1,200 k-points): 19 s on 4 vCPUs (AMD EPYC).", "Together these used 5.3 vCPU-minutes."]}}